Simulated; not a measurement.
{"formula": "RaCuFeF7", "space_group": "C2", "property": "magnetic ground state among collinear orders", "method": {"name": "r²SCAN+U (U = 3 eV on Cu and 2.5 eV on Fe)", "program": "dft", "known_error": "On oxides and halides with a U in our tests, it told rightly whether a magnet has a net moment or is an antiferromagnet in 158 of 184, missed measured ordered moments by 0.3 μB on average, and gave an order to 10 of 11 that really have none."}, "notes": ["The moments are spins alone, and a site's is that within a sphere whose radius is about 0.4 of its atom's shortest bond.", "A label such as F3 counts that element's sites, in the structure's order.", "The values with spin–orbit coupling rest on a further run, with no atom moved and the spins started along c. All the others leave it out.", "Nearly all the compounds of Ra from which the hull is built are copies of like elements' compounds, so a missing competing phase is likelier than usual.", "In our tests on five chlorides and bromides, the gap in r²SCAN with a U was up to 1.5 eV too narrow. We have tested no fluoride, whose gap may be several eV too narrow.", "Where Cu is beyond divalent, the gap and the moments can be false: r²SCAN with a U gave both to LaCuO₃, whose films are paramagnetic metals (Wang et al., arXiv:2504.07369, 2025)."], "caution": "Some of these results are doubtful; see the notes after them.", "values": {"magnetic_order": "antiferromagnetic", "kind_of_order_is_decided_in_this_method": true, "net_moment_μB_per_formula_unit": 0.0, "site_moments_μB": {"Cu": [0.79, -0.79], "Fe": [4.03, -4.03], "F3": [0.08, -0.08], "F4": [0.12, -0.12], "F5": [0.08, -0.08], "F6": [0.06, -0.06], "F7": [0.08, -0.08], "F8": [0.06, -0.06]}, "with_spin_orbit": {"sizes_of_spin_moments_μB": {"Cu": 0.79, "Fe": 4.02}}, "without_it_on_the_same_k_points": {"sizes_of_spin_moments_μB": {"Cu": 0.79, "Fe": 4.03}}, "list_of_orders": [{"order": "the ground state's order (spins opposed in all of the Cu–Fe pairs at 3.22 Å, all of the Cu–Cu pairs at 3.52 Å, all of the Cu–Fe pairs at 3.53 Å and all of the Fe–Fe pairs at 3.66 Å)", "energy_meV_per_magnetic_atom": -12.9}, {"order": "spins opposed in half of the Cu–Fe pairs at 3.22 Å, all of the Cu–Cu pairs at 3.52 Å, all of the Cu–Fe pairs at 3.53 Å and all of the Fe–Fe pairs at 3.66 Å", "energy_meV_per_magnetic_atom": -12.4}, {"order": "spins opposed in none of the Cu–Fe pairs at 3.22 Å, all of the Cu–Cu pairs at 3.52 Å, all of the Cu–Fe pairs at 3.53 Å and all of the Fe–Fe pairs at 3.66 Å", "energy_meV_per_magnetic_atom": -11.5}, {"order": "Cu opposed to Fe (spins opposed in all of the Cu–Fe pairs at 3.22 Å, none of the Cu–Cu pairs at 3.52 Å, all of the Cu–Fe pairs at 3.53 Å and none of the Fe–Fe pairs at 3.66 Å)", "energy_meV_per_magnetic_atom": -6.2}, {"order": "parallel spins", "energy_meV_per_magnetic_atom": 0}]}, "structure": {"cell": {"a": 10.83, "b": 10.091, "c": 5.702, "beta": 118.8}, "sites": [["Ra", "2a", 0, 0, 0], ["Ra", "2b", 0, 0.3732, 0.5], ["Cu", "4c", 0.1843, 0.5849, 0.1304], ["Fe", "4c", 0.1916, 0.7955, 0.6421], ["F", "2a", 0, 0.5091, 0], ["F", "2b", 0, 0.8759, 0.5], ["F", "4c", 0.1246, 0.7447, 0.2737], ["F", "4c", 0.1267, 0.2311, 0.2561], ["F", "4c", 0.1328, 0.6363, 0.7444], ["F", "4c", 0.1349, 0.143, 0.7613], ["F", "4c", 0.2455, 0.8918, 0.9725], ["F", "4c", 0.2482, 0.963, 0.531]], "relaxed_in": "r²SCAN+U (U = 3 eV on Cu and 2.5 eV on Fe)", "starting_structure": "a guess, made by putting other elements into another crystal's structure, with its cell estimated from like compounds, by learned potentials and a fit to DFT's volumes"}, "ground_state": {"method": "r²SCAN+U", "program": "dft", "energy_above_hull_meV_per_atom": 0}, "notes_on_the_results": {"notes": ["By their coarse meshes of k-points, the list's energies can be several meV off.", "Spins are opposed in all of the Cu–Fe pairs at 3.21 Å and in all of the Cu–Cu pairs at 3.53 Å.", "This is the lowest state found from 19 collinear starts. The list's distances and energies, per Cu or Fe atom, are from rougher runs with fewer k-points, on the structure relaxed from parallel spins. With the two compared states relaxed and with the full k-points, this state lies 13.3 meV per Cu or Fe atom below parallel spins. The list leaves out further states, from −9.9 up.", "The electrons with a U may settle in several states, and this is the lowest that a search found in this cell."]}}